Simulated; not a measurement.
{"formula": "RbTlCl2", "space_group": "P4/mmm", "property": "spin–orbit splittings at the band edges", "method": {"name": "r²SCAN with spin–orbit coupling", "program": "dft", "known_error": "In our tests on 11 semiconductors with no atom heavier than tellurium, r²SCAN's split-off energies were typically 5% under the measured ones (in Carrier and Wei, arXiv:cond-mat/0403409), while its gaps are usually too narrow, and its spin splittings have had only one test against measurement (Sakano et al., arXiv:1205.3005)."}, "notes": ["The bands, and so the gap, were made self-consistent with spin–orbit coupling, with no atom moved.", "The crystal has an inversion, which with time reversal keeps every level twofold, so no band's spins are split.", "The remaining notes are on the crystal's structure and ground state.", "Without spin–orbit coupling, the gap in r²SCAN+rVV10 of a halide of Tl or Pb is typically about 10% too narrow.", "With spin–orbit coupling a gap in r²SCAN+rVV10 is usually too narrow, so it needn't be nearer the real one than the gap without."], "values": {"r²SCAN_gap_without_the_coupling_eV": 2.64, "r²SCAN_gap_with_the_coupling_eV": 2.29, "valence_top_at": "M", "conduction_bottom_at": "Z", "valence_spin_splitting_meV": 0, "valence_spin_splitting_coefficient_α_eV_Å": 0, "conduction_spin_splitting_meV": 0, "conduction_spin_splitting_coefficient_α_eV_Å": 0}, "structure": {"cell": {"a": 5.429, "c": 3.83}, "sites": [["Rb", "1a", 0, 0, 0], ["Tl", "1c", 0.5, 0.5, 0], ["Cl", "2e", 0, 0.5, 0.5]], "relaxed_in": "r²SCAN+rVV10", "starting_structure": "a calculated one from the Alexandria database"}, "ground_state": {"method": "r²SCAN+rVV10", "program": "dft", "energy_above_hull_meV_per_atom": 1, "magnetic_order": "none"}, "notes_on_the_results": {"notes": ["Without the coupling, neither edge is a threefold level that lies clear of the other bands, so no split-off energy is given."]}, "run_times": {"this_property": ["r²SCAN single point, 2 runs (4 atoms): 3 s (72 k-points) and 3 s (320 k-points) on 4 vCPUs (AMD EPYC).", "r²SCAN single point with band energies, 2 runs (4 atoms, 72 k-points): 3 s (bands at 20 k-points) and 5 s (bands at 73 k-points) on 4 vCPUs (AMD EPYC).", "r²SCAN+SOC single point with band energies (4 atoms, 72 k-points, with a search for the band edges over many further k-points): 4 s on 16 vCPUs (Intel Xeon).", "Together these used 2.0 vCPU-minutes."]}}